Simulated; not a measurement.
{"formula": "LiAgCaBr4", "space_group": "Imma", "property": "refractive index and optical absorption", "method": {"name": "r²SCAN+rVV10 by independent particles, moved to HSE06's gap, without excitons, local fields, phonons or spin–orbit coupling", "program": "dft", "known_error": "In our tests on 54 crystals with direct gaps over 1.2 eV, it missed the refractive index measured below the gap by 3% on average, while Abbe numbers were about a quarter too high, and absorption near the edge was often only half the measured."}, "notes": ["The onsets rest on HSE06's gap, which is too narrow in such halides, and leave out excitons, which lower a real edge and so take back part of that error. In our tests on five, that gap lay from 1.5 eV under the measured edge of absorption to 0.3 above it.", "The remaining notes are on the crystal's structure and ground state.", "r²SCAN+rVV10 puts Cu's and Ag's filled d levels too high, so such a compound's gap is typically 1 to 2 eV too narrow, and can close."], "caution": "Some of these results are doubtful; see the notes after them.", "structure": {"cell": {"a": 7.974, "b": 8.517, "c": 11.414}, "sites": [["Li", "4c", 0.25, 0.25, 0.25], ["Ag", "4e", 0, 0.25, 0.6616], ["Ca", "4a", 0, 0, 0], ["Br", "8h", 0, 0.0339, 0.2491], ["Br", "8i", 0.2443, 0.25, 0.0026]], "relaxed_in": "r²SCAN+rVV10", "starting_structure": "a calculated one from the Alexandria database"}, "values": {"refractive_index_at_long_wavelengths": 1.84, "electronic_permittivity": 3.4, "refractive_index_at_589_nm": 1.88, "refractive_index_at_589_nm_by_polarisation": {"along a": 1.86, "along b": 1.91, "along c": 1.88}, "birefringence_at_long_wavelengths": 0.05, "birefringence_at_589_nm": 0.055, "abbe_number": 30, "onset_of_direct_absorption_at_1_per_μm_eV": 4.42, "onset_above_band_gap_eV": 0.12, "onset_of_direct_absorption_at_10_per_μm_eV": 5.31, "direct_absorption_at_589_nm_per_μm": 0, "efficiency_of_an_ideal_solar_cell_0.5_μm_thick_by_direct_absorption_percent": 0.0}, "ground_state": {"method": "r²SCAN+rVV10", "program": "dft", "energy_above_hull_meV_per_atom": 22, "magnetic_order": "none"}, "notes_on_the_results": {"notes": ["Every transition is moved up by 0.83 eV, which makes the least direct gap 4.30 eV, as in HSE06. That is also its band gap.", "The transition across r²SCAN+rVV10's least direct gap, at Γ, is allowed: its Kane energy 2|p|²/m is 1.59 eV, as a mean over polarisations (0.00 along a, 0.00 along b and 4.8 along c). Another strong transition lies only 0.15 eV higher, and isn't counted.", "Some polarisation reaches 1 per μm at 4.31 eV, and at 4.52 eV all of them do, a spread of 0.21 eV. By axis, it is first reached at 4.46 eV along a, 4.52 eV along b and 4.31 eV along c.", "Up to 11 eV, the mean ε₂, smoothed by 0.1 eV, has peaks of 2.1 at 6.0 eV and 5.5 at 8.8 eV.", "Spin–orbit coupling, which is left out, narrows the band gap by 0.06 eV, and may move the onsets by as much."]}, "run_times": {"this_property": ["HSE06 single point with band energies (14 atoms, 16 k-points, bands at 3 k-points): 10 s on 16 vCPUs (AMD EPYC).", "r²SCAN+rVV10 single point with independent-particle optics (14 atoms, 48 k-points, 140 bands, k·p interpolation between the k-points): 60 s on 4 vCPUs (AMD EPYC).", "r²SCAN+rVV10 single point with independent-particle optics (14 atoms, 48 k-points, 1 k-point for the optics, 40 empty bands): 36 s on 4 vCPUs (Intel Xeon).", "Together these used 9.1 vCPU-minutes."]}}